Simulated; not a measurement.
{"material": "amorphous Ti₀.₆Si₀.₄O₂ on Si", "family": "amorphous insulators on silicon, germanium and other cubic channels", "design": {"channel": "Si", "host": "Ti", "guest": "Si", "share": 0.4, "nitrogen": 0}, "what": "one periodic stack of amorphous Ti₀.₆Si₀.₄O₂ and Si(001), with two interfaces", "formula": "Ti24O96Si104", "method": "A stack is periodic, with two abrupt interfaces on Si(001), and has no native oxide, interlayer, hydrogen or fixed charge. The insulator has just enough extra anions to take the electrons of the faces' cut bonds. The insulator was melted and quenched between the faces by the learned potential PET-MAD, with every mass set to 25 u, under restraints that keep the channel whole, its back bonds free of anions, the anions apart and the film unpolarised. Then r²SCAN relaxed it for up to about eight steps at one k-point, with the channel's inner planes held, and lined up the two sides by the potentials at their atoms. The insulator's edges are medians over 6 cells of the glass alone, which PET-MAD quenched and r²SCAN relaxed. They are from PBE0 with 1/ε∞ of exact exchange, in one snapshot of PET-MAD's zero-point and 300 K vibrations. The channel's edges are HSE06's at r²SCAN's lattice, with the valence edge raised as spin–orbit coupling raises r²SCAN's. The code is our DFT code, but for the channel's lattice and spin–orbit shift and the glass's ε∞, which are VASP's.", "check_against_measurements": {"summary": "This method failed its check, against internal photoemission from one group on 12 channels and photoemission from seven groups on silicon. Between channels, a change in the insulator's conduction edge over the channel's valence edge was 0.68 eV off (root mean square), where 0.5 was allowed and predicting no change gives 0.70. A change of insulator was 0.69 eV off for electrons, against 0.64, and 0.87 for holes, against 0.92. Without silica, both were about twice as far off as predicting no change. Against internal photoemission, the conduction edges of insulators other than silica lay 0.5 eV too low on silicon, on average, and 0.5 eV too high on germanium. Barriers for holes were 0.7 eV too high on average, and Al₂O₃'s and HfO₂'s on silicon 0.9 to 2.3 eV too high. Nine of the alloy channels weren't compared, SiGe among them. The channel's gap, which the barrier for electrons subtracts, is unchecked, as are the density, the permittivity and the bonds.", "properties": {}}, "caveats": ["The potential feels no long-range field, and it sets where the ions near the interface end up, and so the interface's dipole. Melting eight pairs again in r²SCAN moved their mean barriers by up to 0.7 eV, and the standard errors leave that out.", "A stack has a gap if r²SCAN gives it over 0.3 eV at its one k-point. The others are averaged in, and the mean is unsound if they are the majority.", "By our own rule, a cell is partly crystallised if its cations' strongest Bragg peak is over half a perfect crystal's. Glassy ones have 0.15 to 0.4 of it, and some lie between.", "The hybrid's gaps of these glasses can miss those of real films by about 2 eV either way. Silica's is 9.9 eV against a measured 8.9 (Afanas'ev and Stesmans, 2000)."], "against_photoemission": "This very pair wasn't compared. In the check's TiO₂ on Si, the barrier for holes is 1.13 eV above one group's measured value. This design may miss by another amount.", "this_stack": {"electron_barrier_ev": 1.416, "hole_barrier_ev": 3.586, "r2scan_gap_at_one_k_point_ev": 0.785}, "mean_of_all_stacks": {"electron_barrier_ev": 0.97, "hole_barrier_ev": 4.032, "percent_with_a_gap": 70.0}, "partly_crystallised": false, "strongest_bragg_peak_of_the_cations": 0.188, "mean_atom_of_the_channel_faces": {"bonds_to_insulator_anions": 2.0, "bonds_to_insulator_cations": 0.0, "bonds_along_the_face": 0.0, "share_with_under_four_bonds": 0.0}, "largest_force_left_ev_angstrom": 0.071, "quench_ps": 13.8, "structure_from_learned_potential": {"lattice_angstrom": [[10.88, 0.0, 0.0], [0.0, 10.88, 0.0], [0.0, 0.0, 32.621]], "sites_fractional": [["Si", 0.9702, 0.9684, 0.4124], ["Si", 0.266, 0.2572, 0.4221], ["Si", 0.9775, 0.4738, 0.4166], ["Si", 0.2659, 0.7476, 0.4104], ["Si", 0.4734, 0.954, 0.4153], ["Si", 0.7734, 0.2626, 0.4155], ["Si", 0.464, 0.4758, 0.4157], ["Si", 0.7545, 0.7692, 0.4091], ["Si", 0.1254, 0.366, 0.3784], ["Si", 0.3722, 0.116, 0.3798], ["Si", 0.1205, 0.865, 0.3743], ["Si", 0.3743, 0.6139, 0.3697], ["Si", 0.6222, 0.3722, 0.3786], ["Si", 0.8752, 0.122, 0.3735], ["Si", 0.6168, 0.8739, 0.3687], ["Si", 0.8683, 0.616, 0.3755], ["Si", 0.0007, 0.2486, 0.3337], ["Si", 0.2466, 0.9975, 0.3349], ["Si", 0.995, 0.7423, 0.3333], ["Si", 0.2416, 0.492, 0.3328], ["Si", 0.498, 0.2441, 0.3363], ["Si", 0.7475, 0.0022, 0.3318], ["Si", 0.4964, 0.7434, 0.3304], ["Si", 0.7428, 0.4945, 0.334], ["Si", 0.125, 0.125, 0.2918], ["Si", 0.375, 0.375, 0.2918], ["Si", 0.125, 0.625, 0.2918], ["Si", 0.375, 0.875, 0.2918], ["Si", 0.625, 0.125, 0.2918], ["Si", 0.875, 0.375, 0.2918], ["Si", 0.625, 0.625, 0.2918], ["Si", 0.875, 0.875, 0.2918], ["Si", 0.0, 0.0, 0.2501], ["Si", 0.25, 0.25, 0.2501], ["Si", 0.0, 0.5, 0.2501], ["Si", 0.25, 0.75, 0.2501], ["Si", 0.5, 0.0, 0.2501], ["Si", 0.75, 0.25, 0.2501], ["Si", 0.5, 0.5, 0.2501], ["Si", 0.75, 0.75, 0.2501], ["Si", 0.125, 0.375, 0.2084], ["Si", 0.375, 0.125, 0.2084], ["Si", 0.125, 0.875, 0.2084], ["Si", 0.375, 0.625, 0.2084], ["Si", 0.625, 0.375, 0.2084], ["Si", 0.875, 0.125, 0.2084], ["Si", 0.625, 0.875, 0.2084], ["Si", 0.875, 0.625, 0.2084], ["Si", 0.0, 0.25, 0.1668], ["Si", 0.25, 0.0, 0.1668], ["Si", 0.0, 0.75, 0.1668], ["Si", 0.25, 0.5, 0.1668], ["Si", 0.5, 0.25, 0.1668], ["Si", 0.75, 0.0, 0.1668], ["Si", 0.5, 0.75, 0.1668], ["Si", 0.75, 0.5, 0.1668], ["Si", 0.125, 0.125, 0.1251], ["Si", 0.375, 0.375, 0.1251], ["Si", 0.125, 0.625, 0.1251], ["Si", 0.375, 0.875, 0.1251], ["Si", 0.625, 0.125, 0.1251], ["Si", 0.875, 0.375, 0.1251], ["Si", 0.625, 0.625, 0.1251], ["Si", 0.875, 0.875, 0.1251], ["Si", 0.9952, 0.0018, 0.0836], ["Si", 0.249, 0.2571, 0.0825], ["Si", 0.9959, 0.5012, 0.0814], ["Si", 0.2512, 0.7521, 0.0826], ["Si", 0.4945, 0.0028, 0.0831], ["Si", 0.7488, 0.2575, 0.0828], ["Si", 0.4969, 0.5028, 0.0813], ["Si", 0.75, 0.7535, 0.0821], ["Si", 0.1243, 0.3796, 0.0386], ["Si", 0.3775, 0.1361, 0.0408], ["Si", 0.1238, 0.8801, 0.0427], ["Si", 0.377, 0.6337, 0.038], ["Si", 0.6275, 0.3834, 0.039], ["Si", 0.8748, 0.1326, 0.0421], ["Si", 0.6203, 0.88, 0.0415], ["Si", 0.8725, 0.629, 0.0384], ["Si", 0.0201, 0.2289, 0.9982], ["Si", 0.2279, 0.029, 0.0035], ["Si", 0.0245, 0.7361, 0.0], ["Si", 0.2325, 0.5262, 0.9976], ["Si", 0.5259, 0.2375, 0.9973], ["Si", 0.7252, 0.0296, 0.0034], ["Si", 0.5196, 0.7452, 0.9948], ["Si", 0.7224, 0.5326, 0.9949], ["O", 0.6771, 0.8743, 0.8492], ["Si", 0.7739, 0.0563, 0.7069], ["O", 0.1749, 0.0136, 0.5119], ["O", 0.5468, 0.7562, 0.5124], ["O", 0.0072, 0.6416, 0.6985], ["O", 0.943, 0.9802, 0.5339], ["Si", 0.4622, 0.9611, 0.6387], ["Ti", 0.2419, 0.5844, 0.5979], ["O", 0.8954, 0.3079, 0.7924], ["O", 0.4699, 0.4426, 0.8787], ["O", 0.6505, 0.1026, 0.5468], ["O", 0.8897, 0.0165, 0.6787], ["O", 0.0618, 0.8007, 0.4962], ["O", 0.4813, 0.5472, 0.459], ["Ti", 0.53, 0.3864, 0.7302], ["O", 0.7539, 0.76, 0.9215], ["Si", 0.6209, 0.8544, 0.4841], ["O", 0.2959, 0.9678, 0.9652], ["O", 0.2628, 0.5465, 0.8739], ["O", 0.2567, 0.7698, 0.9222], ["O", 0.5733, 0.5067, 0.5445], ["Si", 0.3526, 0.8781, 0.9305], ["Ti", 0.688, 0.2242, 0.5107], ["O", 0.5401, 0.9593, 0.4602], ["O", 0.1242, 0.1256, 0.9862], ["O", 0.4115, 0.5728, 0.605], ["O", 0.7682, 0.8279, 0.5829], ["O", 0.8233, 0.1298, 0.7459], ["O", 0.948, 0.4188, 0.5984], ["O", 0.6628, 0.6124, 0.85], ["O", 0.8536, 0.5693, 0.5394], ["O", 0.9606, 0.279, 0.9563], ["O", 0.6644, 0.4381, 0.7558], ["O", 0.0797, 0.6849, 0.8694], ["Si", 0.9264, 0.4134, 0.8255], ["O", 0.0361, 0.118, 0.7867], ["Si", 0.0281, 0.8291, 0.7825], ["O", 0.4839, 0.7918, 0.7367], ["O", 0.7606, 0.6754, 0.7506], ["O", 0.7939, 0.9568, 0.9673], ["Ti", 0.5862, 0.5962, 0.4978], ["O", 0.0041, 0.5275, 0.4646], ["Ti", 0.1206, 0.6455, 0.493], ["O", 0.899, 0.9433, 0.8978], ["O", 0.7198, 0.5193, 0.4714], ["O", 0.0122, 0.0132, 0.4572], ["O", 0.0591, 0.2019, 0.6295], ["O", 0.3673, 0.3663, 0.426], ["Ti", 0.7916, 0.9723, 0.5566], ["O", 0.8628, 0.8665, 0.4197], ["O", 0.0802, 0.9517, 0.6115], ["O", 0.8405, 0.08, 0.5978], ["O", 0.5381, 0.2759, 0.5146], ["O", 0.8896, 0.3706, 0.8717], ["Ti", 0.6073, 0.2342, 0.641], ["O", 0.8203, 0.1008, 0.8254], ["O", 0.3193, 0.2249, 0.8961], ["Si", 0.1504, 0.6738, 0.6876], ["Si", 0.1654, 0.0557, 0.7982], ["Si", 0.3345, 0.1002, 0.8686], ["O", 0.2812, 0.4815, 0.9525], ["O", 0.7883, 0.7589, 0.6663], ["Si", 0.8945, 0.1628, 0.7879], ["O", 0.4775, 0.8169, 0.9524], ["O", 0.7224, 0.1959, 0.4564], ["Ti", 0.8011, 0.4544, 0.5826], ["Ti", 0.8737, 0.7308, 0.7146], ["O", 0.4647, 0.2603, 0.7601], ["Ti", 0.969, 0.06, 0.6319], ["Si", 0.5327, 0.9295, 0.7283], ["Ti", 0.4835, 0.1816, 0.561], ["O", 0.38, 0.9766, 0.8934], ["O", 0.545, 0.351, 0.6725], ["Si", 0.8542, 0.8596, 0.9357], ["O", 0.4654, 0.9853, 0.6872], ["Ti", 0.699, 0.5722, 0.7897], ["O", 0.2086, 0.4118, 0.5927], ["Si", 0.195, 0.8641, 0.6237], ["Ti", 0.6903, 0.7499, 0.6237], ["Ti", 0.4348, 0.5865, 0.8462], ["Ti", 0.3762, 0.3719, 0.9162], ["Ti", 0.392, 0.6549, 0.7534], ["O", 0.8455, 0.528, 0.8106], ["O", 0.804, 0.3429, 0.5293], ["O", 0.6267, 0.1304, 0.9842], ["O", 0.3237, 0.9424, 0.6224], ["O", 0.5004, 0.0212, 0.7652], ["O", 0.6734, 0.7478, 0.4511], ["O", 0.5507, 0.8443, 0.6279], ["O", 0.4642, 0.7218, 0.875], ["O", 0.1636, 0.8129, 0.669], ["O", 0.474, 0.3134, 0.5942], ["O", 0.5179, 0.5969, 0.7945], ["Si", 0.0461, 0.9478, 0.5012], ["O", 0.3048, 0.6292, 0.8046], ["O", 0.6877, 0.5744, 0.6112], ["O", 0.1047, 0.238, 0.5384], ["O", 0.2031, 0.0706, 0.8463], ["O", 0.7797, 0.4756, 0.9536], ["O", 0.6991, 0.3363, 0.606], ["O", 0.2104, 0.7514, 0.5918], ["O", 0.4734, 0.3062, 0.9568], ["O", 0.4317, 0.1325, 0.832], ["O", 0.1515, 0.9115, 0.7865], ["O", 0.3371, 0.1546, 0.539], ["Ti", 0.0835, 0.3141, 0.5896], ["O", 0.9273, 0.8658, 0.8166], ["O", 0.9571, 0.8536, 0.739], ["Ti", 0.1435, 0.5984, 0.826], ["O", 0.0355, 0.5138, 0.9254], ["Ti", 0.8254, 0.9498, 0.848], ["O", 0.2221, 0.6631, 0.4487], ["O", 0.4339, 0.5168, 0.7244], ["O", 0.7324, 0.9217, 0.5047], ["O", 0.1876, 0.5846, 0.5357], ["O", 0.1868, 0.5817, 0.6499], ["Ti", 0.9133, 0.4117, 0.925], ["Si", 0.2074, 0.1586, 0.5145], ["Si", 0.4196, 0.135, 0.7823], ["O", 0.6819, 0.9432, 0.7192], ["O", 0.6945, 0.1508, 0.6776], ["O", 0.9718, 0.7928, 0.9573], ["O", 0.364, 0.8543, 0.4231], ["O", 0.5131, 0.0901, 0.6156], ["O", 0.6142, 0.6327, 0.9823], ["O", 0.0713, 0.4489, 0.8222], ["O", 0.0639, 0.6867, 0.7862], ["Ti", 0.1663, 0.6278, 0.9117], ["O", 0.1347, 0.6397, 0.9842], ["O", 0.8794, 0.3643, 0.4323], ["Ti", 0.6356, 0.7415, 0.8799], ["Ti", 0.5382, 0.476, 0.5984], ["Ti", 0.855, 0.475, 0.4964], ["O", 0.2238, 0.2125, 0.4674], ["O", 0.275, 0.1147, 0.7709], ["O", 0.247, 0.6682, 0.7247]]}, "structure_after_r2scan": {"lattice_angstrom": [[10.88, 0.0, 0.0], [0.0, 10.88, 0.0], [0.0, 0.0, 32.621]], "sites_fractional": [["Si", 0.9781, 0.9697, 0.4125], ["Si", 0.2758, 0.26, 0.4234], ["Si", 0.9847, 0.4768, 0.4163], ["Si", 0.2715, 0.7528, 0.4131], ["Si", 0.4786, 0.9573, 0.4162], ["Si", 0.7816, 0.2654, 0.4163], ["Si", 0.4692, 0.477, 0.4147], ["Si", 0.763, 0.7747, 0.4121], ["Si", 0.1318, 0.3661, 0.3793], ["Si", 0.3771, 0.118, 0.3804], ["Si", 0.1254, 0.865, 0.3747], ["Si", 0.3744, 0.6166, 0.3709], ["Si", 0.6279, 0.3729, 0.379], ["Si", 0.8799, 0.1231, 0.3741], ["Si", 0.6218, 0.8732, 0.3706], ["Si", 0.8717, 0.6195, 0.3769], ["Si", 0.0036, 0.2506, 0.3338], ["Si", 0.2496, 0.9993, 0.335], ["Si", 0.9975, 0.7445, 0.3335], ["Si", 0.2439, 0.494, 0.3329], ["Si", 0.5006, 0.2462, 0.3362], ["Si", 0.7494, 0.003, 0.3324], ["Si", 0.4987, 0.7453, 0.3312], ["Si", 0.7461, 0.4976, 0.3343], ["Si", 0.125, 0.125, 0.2918], ["Si", 0.375, 0.375, 0.2918], ["Si", 0.125, 0.625, 0.2918], ["Si", 0.375, 0.875, 0.2918], ["Si", 0.625, 0.125, 0.2918], ["Si", 0.875, 0.375, 0.2918], ["Si", 0.625, 0.625, 0.2918], ["Si", 0.875, 0.875, 0.2918], ["Si", 0.0, 0.0, 0.2501], ["Si", 0.25, 0.25, 0.2501], ["Si", 0.0, 0.5, 0.2501], ["Si", 0.25, 0.75, 0.2501], ["Si", 0.5, 0.0, 0.2501], ["Si", 0.75, 0.25, 0.2501], ["Si", 0.5, 0.5, 0.2501], ["Si", 0.75, 0.75, 0.2501], ["Si", 0.125, 0.375, 0.2084], ["Si", 0.375, 0.125, 0.2084], ["Si", 0.125, 0.875, 0.2084], ["Si", 0.375, 0.625, 0.2084], ["Si", 0.625, 0.375, 0.2084], ["Si", 0.875, 0.125, 0.2084], ["Si", 0.625, 0.875, 0.2084], ["Si", 0.875, 0.625, 0.2084], ["Si", 0.0, 0.25, 0.1668], ["Si", 0.25, 0.0, 0.1668], ["Si", 0.0, 0.75, 0.1668], ["Si", 0.25, 0.5, 0.1668], ["Si", 0.5, 0.25, 0.1668], ["Si", 0.75, 0.0, 0.1668], ["Si", 0.5, 0.75, 0.1668], ["Si", 0.75, 0.5, 0.1668], ["Si", 0.125, 0.125, 0.1251], ["Si", 0.375, 0.375, 0.1251], ["Si", 0.125, 0.625, 0.1251], ["Si", 0.375, 0.875, 0.1251], ["Si", 0.625, 0.125, 0.1251], ["Si", 0.875, 0.375, 0.1251], ["Si", 0.625, 0.625, 0.1251], ["Si", 0.875, 0.875, 0.1251], ["Si", 0.9948, 0.0016, 0.0844], ["Si", 0.251, 0.2543, 0.083], ["Si", 0.9974, 0.5002, 0.0824], ["Si", 0.2524, 0.7506, 0.0837], ["Si", 0.4952, 0.0025, 0.0837], ["Si", 0.7492, 0.2559, 0.0832], ["Si", 0.4992, 0.5011, 0.0822], ["Si", 0.7516, 0.7524, 0.0831], ["Si", 0.1268, 0.3787, 0.0404], ["Si", 0.3785, 0.1335, 0.0409], ["Si", 0.1242, 0.8783, 0.0449], ["Si", 0.3794, 0.6319, 0.0399], ["Si", 0.6285, 0.3818, 0.0397], ["Si", 0.8742, 0.1304, 0.0425], ["Si", 0.623, 0.8796, 0.0434], ["Si", 0.8753, 0.6284, 0.0397], ["Si", 0.0226, 0.2286, 0.0014], ["Si", 0.2268, 0.0245, 0.0056], ["Si", 0.0283, 0.7349, 0.0023], ["Si", 0.2362, 0.5242, 0.0], ["Si", 0.5249, 0.238, 0.9982], ["Si", 0.7243, 0.0276, 0.004], ["Si", 0.5236, 0.7426, 0.9986], ["Si", 0.7271, 0.5311, 0.9971], ["O", 0.7009, 0.8455, 0.8457], ["Si", 0.8045, 0.0491, 0.7049], ["O", 0.1877, 0.0145, 0.5144], ["O", 0.5439, 0.7637, 0.513], ["O", 0.0363, 0.6382, 0.6991], ["O", 0.9499, 0.0043, 0.53], ["Si", 0.4892, 0.9635, 0.6397], ["Ti", 0.2652, 0.5823, 0.5975], ["O", 0.9188, 0.2889, 0.7972], ["O", 0.4962, 0.4205, 0.878], ["O", 0.6743, 0.1213, 0.5535], ["O", 0.9247, 0.0047, 0.6794], ["O", 0.0625, 0.8061, 0.5016], ["O", 0.4917, 0.5579, 0.4563], ["Ti", 0.5495, 0.3697, 0.7352], ["O", 0.7646, 0.7498, 0.9232], ["Si", 0.6217, 0.8646, 0.487], ["O", 0.2821, 0.9566, 0.9662], ["O", 0.2911, 0.5168, 0.8779], ["O", 0.2731, 0.7534, 0.9238], ["O", 0.586, 0.512, 0.5393], ["Si", 0.3558, 0.8717, 0.9341], ["Ti", 0.7034, 0.2292, 0.5119], ["O", 0.5474, 0.9693, 0.4612], ["O", 0.1248, 0.124, 0.9894], ["O", 0.4357, 0.5741, 0.6044], ["O", 0.814, 0.8397, 0.5865], ["O", 0.8495, 0.1307, 0.7429], ["O", 0.9738, 0.4198, 0.6002], ["O", 0.6801, 0.5817, 0.8526], ["O", 0.8835, 0.5708, 0.539], ["O", 0.9652, 0.2816, 0.9594], ["O", 0.6875, 0.4176, 0.7603], ["O", 0.1154, 0.666, 0.8678], ["Si", 0.9491, 0.3977, 0.8289], ["O", 0.0599, 0.0998, 0.7843], ["Si", 0.0536, 0.8049, 0.7859], ["O", 0.5149, 0.785, 0.7378], ["O", 0.7902, 0.6545, 0.7502], ["O", 0.7877, 0.9533, 0.967], ["Ti", 0.596, 0.6109, 0.4937], ["O", 0.015, 0.5332, 0.464], ["Ti", 0.1241, 0.6511, 0.4958], ["O", 0.9025, 0.9389, 0.8989], ["O", 0.735, 0.5315, 0.4714], ["O", 0.0344, 0.0149, 0.4558], ["O", 0.091, 0.2017, 0.6324], ["O", 0.3754, 0.37, 0.4303], ["Ti", 0.8119, 0.9848, 0.559], ["O", 0.8691, 0.8727, 0.4252], ["O", 0.1087, 0.9502, 0.6108], ["O", 0.8716, 0.0887, 0.6002], ["O", 0.5513, 0.276, 0.5155], ["O", 0.9045, 0.3614, 0.8748], ["Ti", 0.6341, 0.2341, 0.6417], ["O", 0.8425, 0.0713, 0.8204], ["O", 0.3296, 0.219, 0.8959], ["Si", 0.1792, 0.6715, 0.6878], ["Si", 0.1866, 0.0372, 0.7986], ["Si", 0.3461, 0.0904, 0.8704], ["O", 0.2851, 0.4815, 0.9544], ["O", 0.8079, 0.7504, 0.6674], ["Si", 0.919, 0.1467, 0.7863], ["O", 0.4795, 0.8195, 0.9577], ["O", 0.737, 0.1974, 0.4582], ["Ti", 0.83, 0.4582, 0.5821], ["Ti", 0.8988, 0.7211, 0.7151], ["O", 0.48, 0.2509, 0.7668], ["Ti", 0.001, 0.0597, 0.6326], ["Si", 0.5631, 0.9232, 0.7291], ["Ti", 0.4999, 0.1874, 0.5628], ["O", 0.3867, 0.9692, 0.8972], ["O", 0.5654, 0.3215, 0.6802], ["Si", 0.8576, 0.8575, 0.9374], ["O", 0.4944, 0.9804, 0.6887], ["Ti", 0.7263, 0.5557, 0.7905], ["O", 0.2373, 0.4069, 0.5944], ["Si", 0.2227, 0.8627, 0.6242], ["Ti", 0.7211, 0.7561, 0.6222], ["Ti", 0.4706, 0.5657, 0.847], ["Ti", 0.3827, 0.3701, 0.9137], ["Ti", 0.4209, 0.6466, 0.7546], ["O", 0.8725, 0.5146, 0.8129], ["O", 0.8166, 0.35, 0.531], ["O", 0.6253, 0.1292, 0.9861], ["O", 0.3501, 0.9417, 0.6248], ["O", 0.5325, 0.0133, 0.767], ["O", 0.6837, 0.7571, 0.4557], ["O", 0.5825, 0.8529, 0.6264], ["O", 0.4899, 0.6984, 0.8785], ["O", 0.1892, 0.8111, 0.6695], ["O", 0.5013, 0.319, 0.5955], ["O", 0.5509, 0.5975, 0.7947], ["Si", 0.0582, 0.9547, 0.5009], ["O", 0.3378, 0.6052, 0.8061], ["O", 0.711, 0.5877, 0.6053], ["O", 0.1212, 0.2388, 0.5404], ["O", 0.2169, 0.0609, 0.8468], ["O", 0.7862, 0.4768, 0.9553], ["O", 0.7193, 0.3567, 0.6106], ["O", 0.2416, 0.7501, 0.5928], ["O", 0.4712, 0.3078, 0.9581], ["O", 0.4497, 0.1131, 0.835], ["O", 0.1745, 0.8909, 0.7901], ["O", 0.3512, 0.1572, 0.5421], ["Ti", 0.109, 0.3133, 0.5916], ["O", 0.9583, 0.8317, 0.8228], ["O", 0.9767, 0.8385, 0.7443], ["Ti", 0.174, 0.5752, 0.8264], ["O", 0.045, 0.5149, 0.9272], ["Ti", 0.8471, 0.9266, 0.8468], ["O", 0.2303, 0.6763, 0.4539], ["O", 0.4588, 0.5042, 0.7278], ["O", 0.7247, 0.9298, 0.5128], ["O", 0.1902, 0.5845, 0.5383], ["O", 0.2152, 0.5793, 0.6502], ["Ti", 0.9213, 0.4125, 0.9275], ["Si", 0.2233, 0.159, 0.5159], ["Si", 0.4423, 0.1178, 0.7853], ["O", 0.7122, 0.9382, 0.7196], ["O", 0.7293, 0.1393, 0.6732], ["O", 0.9755, 0.7974, 0.9606], ["O", 0.3704, 0.8579, 0.4268], ["O", 0.5317, 0.0959, 0.6181], ["O", 0.6188, 0.6319, 0.9853], ["O", 0.0954, 0.4276, 0.8266], ["O", 0.0948, 0.6631, 0.7864], ["Ti", 0.1903, 0.6082, 0.9137], ["O", 0.1386, 0.6382, 0.9877], ["O", 0.8869, 0.3682, 0.4342], ["Ti", 0.6594, 0.7209, 0.8794], ["Ti", 0.5647, 0.4849, 0.5928], ["Ti", 0.8682, 0.4789, 0.4952], ["O", 0.238, 0.2128, 0.4692], ["O", 0.3007, 0.09, 0.772], ["O", 0.2764, 0.6651, 0.7251]]}, "definitions": "The barrier for holes is the channel's valence edge less the insulator's, and that for electrons is the insulator's conduction edge less the channel's. By our own rule, the glass's valence edge passes over one filled level for every 20 anions, which in oxides usually puts it 0.2 to 0.7 eV under the highest, and with nitrogen can put it further. Its conduction edge passes over up to as many empty levels that are spread over fewer than ten atoms.", "run_times": ["r²SCAN and HSE06 on the channel's crystal in our DFT code (8 atoms): 26 s on 16 vCPUs (Intel Xeon).", "melt, quench and vibrations of the glass with PET-MAD, 6 runs (105 atoms): 3,016 to 3,149 s each on 4 vCPUs (AMD EPYC).", "r²SCAN relaxation of the glass in our DFT code, 6 runs (105 atoms): 225 to 812 s each on 16 vCPUs (AMD EPYC, Intel Xeon).", "levels of the glass in our DFT code, once with HSE06 and twice with dielectric-dependent PBE0, 6 runs (105 atoms): 251 to 456 s each on 16 vCPUs (AMD EPYC, Intel Xeon).", "melt and quench of the insulator on the channel with PET-MAD, 10 runs (224 atoms): 830 to 1,392 s each on 16 vCPUs (AMD EPYC, Intel Xeon).", "r²SCAN relaxation of the stack in our DFT code, 10 runs (224 atoms): 126 to 405 s each on 16 vCPUs (Intel Xeon)."]}